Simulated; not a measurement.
{"molecule": "Al(dmae)", "what": "How (2-dimethylaminoethoxo)aluminium ionises, takes up an electron and breaks into ions, in the gas", "formula": "C4H10AlNO", "ligands": {"dmae": "2-dimethylaminoethoxo"}, "about": "Each species is calculated as one molecule in vacuum, in its lowest form found. Molecules are chosen to fill series, and some have never been made.", "series": ["The ions of M(dmae), in the gas", "The ions of AlX, in the gas", "The ions of AlMeₙ(dmae), in the gas", "Ions by the loss of dmae from M(dmae), in the gas", "Ions by the loss of X from AlX, in the gas", "Ions by the loss of dmae from AlMeₙ(dmae), in the gas"], "method": {"program": "PySCF 2.15.1, with density fitting. Our own code converges most of its orbitals, by direct minimisation, moves the atoms, and does some of its sums in a faster order.", "structures": "Relaxed in ωB97X-D3(BJ) and def2-TZVP (def2-SVP on C and H past 12 atoms), with core potentials beyond Kr, and with diffuse s and p functions for an anion. Differences of its forces gave the harmonic vibrations. Hirshfeld's charges and spins rest on spherical, spin-restricted Hartree–Fock atoms in their ground configurations, with fractional fillings.", "search": "A neutral's shapes, conformers and spins were searched with the learned potential OrbMol-v2, and then with DFT. Each ion was relaxed in its likely spins, first in def2-SVP, from the neutral's structure, from forms that the potential proposed and, with up to 8 atoms, from stretched and bent ones. It's the lowest form that any start reached, even if its bonds changed. Other isomers weren't searched for, and may lie lower. dmae⁺ was also given a start with a hydrogen moved on to its N. For dmae⁺, a low form with other bonds that the search had passed over was then tried in ωB97M-V. Whatever its spin, such a further form is given only if, with the shared terms, it's over 0.05 eV below the first in ωB97M-V, and below it in another functional too.", "energies": "Differences of single points on those structures, with all electrons and scalar relativity (X2C), in x2c-TZVPPall with diffuse s, p and d functions (on H, x2c-TZVPall with a diffuse s). Each electronic state is the lowest found in ωB97X-D3(BJ), and the other methods start from it. Open shells are unrestricted, and so is a singlet where that was found to lower it. The main method is ωB97M-V, whose VV10 term is added after convergence, and B2GP-PLYP is a double hybrid. Each species has the spin that is lowest in ωB97M-V, unless all three other functionals put another lower. PBE0, and r²SCAN more so, tend to spread a hole or an extra electron too widely, which makes such ions too stable. An anion counts only if it holds its electron, in ωB97M-V and at its own structure, since the energy of one that doesn't depends on the basis.", "CCSD(T)": "On BHandHLYP's determinant of the same state, in x2c-QZVPPall with diffuse s to f functions (on H, x2c-TZVPPall with diffuse s and p). The empty orbitals are cut to the natural ones with fillings over about 10⁻⁴, and MP2 adds the rest. The valence is correlated, with the outer core of groups 1 to 12 and the filled d shell of groups 13 and 14. It isn't extrapolated to a complete basis.", "shared_terms": "Every method's value includes the same spin–orbit shift, from two-component X2C with Boettger's screening, in a split-valence basis, with 30% exact and 70% non-collinear Slater exchange, whose spin part is scaled where a transition metal's spin would otherwise change. In tests that scaling itself lowered a state by up to 0.14 eV (2% of an ionisation energy), and which states had it isn't recorded. The shift can also miss much of a degenerate level's lowering, which matters most in small radicals of heavy metals. Adiabatic values and thresholds are for 0 K, with the same unscaled zero-point energies. Vertical ones have none. An affinity is positive where the anion lies below the neutral.", "neutrals_whose_search_was_refined_in_PBE0-D3(BJ)_in_dft": ["dmae"]}, "checks_against_measurements": ["On 58 measured vertical ionisation energies of main-group molecules (all closed-shell, and mostly halides, hydrides and organics), ωB97M-V is off by a mean of 0.14 eV (1.3%), which passes the limit of 3% that was set beforehand, as do its trends. It had no case like this one, so this counts as unchecked.", "On 34 measured adiabatic ionisation energies of main-group molecules (mostly small hydrides, halides and alkyls, and none of Ga, In, Sn or Zn), ωB97M-V is off by a mean of 0.16 eV (1.6%), which passes the limit of 3% that was set beforehand, as do its trends. It had no case like this one, so this counts as unchecked.", "On 16 measured thresholds of dissociative ionisation (of halomethanes, three hydrides and three carbonyls), ωB97M-V is off by a mean of 0.25 eV (2.1%), which passes the limit of 3% that was set beforehand, as do its trends. It had no case like this one, so this counts as unchecked.", "Vertical affinities and the other thresholds have no check of their own."], "check_of_the_search": "120 of these molecules, of up to 25 atoms, were drawn at random and calculated again from other starts, with twice the search. Of 63 main-group ones, 59 kept their ionisation energies and adiabatic affinity within 0.05 eV (about 0.5% of an ionisation energy), and in 1 a value changed by over 0.2 eV or only one search found the ion. Of 57 with a transition metal, 54 kept their ionisation energies and adiabatic affinity within 0.05 eV (about 0.5% of an ionisation energy), and in none a value changed by over 0.2 eV or only one search found the ion.", "check_in_a_second_code": "Psi4 1.11 repeated ωB97M-V's single points for 56 small molecules drawn at random, from its own first guess and with no search for the electronic state. Of 99 adiabatic ionisation energies and affinities, 88 agree within 0.02 eV (about 0.2% of an ionisation energy, or 1% of an affinity), and 9 differ by over 0.1 eV. In 8 of those Psi4's total energies are the higher, as they would be if it stopped in a higher state. The median difference is 0.3 meV. ", "doubts": ["Some of these results are doubtful; see the notes after them."], "ionisation": {"vertical_ionisation_energy": {"eV": {"ωB97M-V": 7.25, "PBE0-D3(BJ)": 7.05, "r²SCAN-D4": 6.93, "B2GP-PLYP-D3(BJ)": 7.07, "CCSD(T)": 7.21}, "agreement": "They agree on its sign, and span 0.32 eV (4% of ωB97M-V's).", "of_which_eV": {"spin–orbit": 0.0}}, "adiabatic_ionisation_energy": {"eV": {"ωB97M-V": 6.87, "PBE0-D3(BJ)": 6.68, "r²SCAN-D4": 6.54, "B2GP-PLYP-D3(BJ)": 6.68, "CCSD(T)": 6.8}, "agreement": "They agree on its sign, and span 0.33 eV (5% of ωB97M-V's).", "of_which_eV": {"zero-point": 0.04, "spin–orbit": 0.0}}, "the_ion's_relaxation_from_the_neutral's_structure_in_ωB97M-V_eV": -0.41, "the_orbital_that_is_emptied_in_ωB97M-V": {"percent_on": {"Al 3s": 56, "Al 3p": 21, "N 2p": 7, "O 2p": 4, "C 2p": 4}, "rms_radius_Å": 1.8, "without_that_electron_it_is_a": "doublet"}}, "attachment": {"notes": ["At the neutral's structure, Al(dmae)⁻ isn't bound in these calculations, so no vertical affinity is given.", "No form of Al(dmae)⁻ was found that holds its electron and lies less than 1 eV above Al(dmae), in ωB97X-D3(BJ) and without zero-point energy.", "With its dipole of 4.9 D in ωB97M-V, the neutral may hold an electron very weakly at its own structure, farther out than these bases reach."]}, "breaking": {"a_threshold_is": "The least energy that an electron has to bring, for two parts at rest in their lowest forms. An ion can appear later than that, since no barrier or rate of breaking is calculated, and attachment happens only at the molecule's resonances, which aren't calculated either. A negative threshold means that the step gives out energy. To break a bond into neutrals or an ion pair, an electron usually has to excite the molecule first, which can take several eV more than the energy given. Only the breaks that are listed were calculated, and another, such as one within a ligand or the loss of H2 or HX, may need less.", "breaks": [{"parts": [{"species": "Al", "name": "aluminium atom", "spins": {"Al": "doublet", "Al⁺": "singlet", "Al⁻": "triplet"}, "in_ωB97M-V_eV": {"adiabatic ionisation energy": 5.66, "adiabatic electron affinity": 0.32}}, {"species": "dmae", "name": "2-dimethylaminoethoxyl radical", "spins": {"dmae": "doublet", "dmae⁺": "singlet", "dmae⁻": "singlet"}, "in_ωB97M-V_eV": {"adiabatic ionisation energy, to dmae⁺ (rearranged)": 4.69, "adiabatic electron affinity": 1.74}, "notes": ["dmae⁺ has 1 stretched or broken C–H bond (2.31 Å) and 1 new N–H contact at a bonding distance (1.03 Å).", "In the search's def2-SVP, the lowest form with the neutral's bonds is a triplet 3.1 eV higher, which may not be a minimum."]}], "thresholds": [{"bond dissociation energy at 0 K": "Al(dmae) → Al + dmae", "eV": {"ωB97M-V": 5.32, "PBE0-D3(BJ)": 5.01, "r²SCAN-D4": 4.9, "B2GP-PLYP-D3(BJ)": 5.38, "CCSD(T)": 5.39}, "agreement": "They agree on its sign, and span 0.49 eV (9% of ωB97M-V's).", "of_which_eV": {"zero-point": -0.13, "spin–orbit": -0.01}}, {"dissociative ionisation": "e⁻ + Al(dmae) → Al⁺ + dmae + 2 e⁻", "eV": {"ωB97M-V": 10.98, "PBE0-D3(BJ)": 11.1, "r²SCAN-D4": 11.06, "B2GP-PLYP-D3(BJ)": 11.26, "CCSD(T)": 11.36}, "agreement": "They agree on its sign, and span 0.38 eV (3% of ωB97M-V's).", "of_which_eV": {"zero-point": -0.13, "spin–orbit": 0.0}, "dissociation_energy_of_Al(dmae)⁺_into_these_in_ωB97M-V_eV": 4.11}, {"dissociative ionisation": "e⁻ + Al(dmae) → Al + dmae⁺ (rearranged) + 2 e⁻", "eV": {"ωB97M-V": 10.01, "PBE0-D3(BJ)": 9.91, "r²SCAN-D4": 9.97, "B2GP-PLYP-D3(BJ)": 9.94, "CCSD(T)": 9.99}, "agreement": "They agree on its sign, and span 0.10 eV (1% of ωB97M-V's).", "of_which_eV": {"zero-point": 0.0, "spin–orbit": -0.01}, "dissociation_energy_of_Al(dmae)⁺_into_these_in_ωB97M-V_eV": 3.14}, {"dissociative attachment": "e⁻ + Al(dmae) → Al⁻ + dmae", "eV": {"ωB97M-V": 5.0, "PBE0-D3(BJ)": 4.51, "r²SCAN-D4": 4.32, "B2GP-PLYP-D3(BJ)": 5.08, "CCSD(T)": 4.96}, "agreement": "They agree on its sign, and span 0.76 eV (15% of ωB97M-V's).", "of_which_eV": {"zero-point": -0.13, "spin–orbit": 0.0}}, {"dissociative attachment": "e⁻ + Al(dmae) → Al + dmae⁻", "eV": {"ωB97M-V": 3.59, "PBE0-D3(BJ)": 3.45, "r²SCAN-D4": 3.4, "B2GP-PLYP-D3(BJ)": 3.56, "CCSD(T)": 3.55}, "agreement": "They agree on its sign, and span 0.19 eV (5% of ωB97M-V's).", "of_which_eV": {"zero-point": -0.18, "spin–orbit": -0.01}}, {"ion pair": "e⁻ + Al(dmae) → Al⁺ + dmae⁻ + e⁻", "eV": {"ωB97M-V": 9.24, "PBE0-D3(BJ)": 9.53, "r²SCAN-D4": 9.56, "B2GP-PLYP-D3(BJ)": 9.44, "CCSD(T)": 9.52}, "agreement": "They agree on its sign, and span 0.32 eV (3% of ωB97M-V's).", "of_which_eV": {"zero-point": -0.18, "spin–orbit": 0.0}}]}], "notes": ["In ωB97M-V the lowest dissociative ionisation here is e⁻ + Al(dmae) → Al + dmae⁺ (rearranged) + 2 e⁻, at 10.01 eV. It's the lowest in the other methods too.", "Of the thresholds given, the lowest whose ion keeps its own bonds is e⁻ + Al(dmae) → Al⁺ + dmae + 2 e⁻, at 10.98 eV.", "In ωB97M-V the lowest dissociative attachment here is e⁻ + Al(dmae) → Al + dmae⁻, at 3.59 eV. It's the lowest in the other methods too."]}, "structures": [{"species": "Al(dmae)", "spin": "singlet", "spins_relaxed": ["singlet", "triplet"], "starts_relaxed": {"by the learned potential": 30, "by DFT": 2}, "in_ωB97X-D3(BJ)": {"parts": [{"part": "Al", "count": 1, "Hirshfeld_charge_e": 0.08}, {"part": "dmae", "count": 1, "distances_Å": {"Al–O": 1.758, "Al–N": 2.286}, "Hirshfeld_charge_e": -0.08}], "angles_degrees": {"N–Al–O": [81]}, "zero_point_energy_eV": 3.978, "atoms_Å": "Al 0.000 0.000 0.000; O -0.756 -0.334 -1.551; C -0.469 -1.453 -2.338; C 0.903 -2.010 -1.947; N 1.030 -1.983 -0.481; C 0.208 -3.008 0.167; C 2.421 -2.065 -0.035; H -0.453 -1.191 -3.412; H -1.251 -2.229 -2.218; H 1.073 -3.027 -2.349; H 1.685 -1.348 -2.350; H 0.539 -4.027 -0.107; H 0.275 -2.892 1.259; H -0.845 -2.886 -0.124; H 2.885 -3.029 -0.318; H 3.001 -1.245 -0.483; H 2.461 -1.956 1.058"}}, {"species": "Al(dmae)⁺", "spin": "doublet", "⟨S²⟩_in_ωB97M-V": 0.75, "starts_relaxed": {"by the learned potential": 14, "by DFT": 2}, "in_ωB97X-D3(BJ)": {"parts": [{"part": "Al", "count": 1, "Hirshfeld_charge_e": 0.67, "Hirshfeld_spin": 0.84}, {"part": "dmae", "count": 1, "distances_Å": {"Al–O": 1.691, "Al–N": 1.987}, "Hirshfeld_charge_e": 0.33, "Hirshfeld_spin": 0.15}], "angles_degrees": {"N–Al–O": [93]}, "zero_point_energy_eV": 4.016, "atoms_Å": "Al 0.000 0.000 0.000; O -0.857 -0.070 -1.457; C -0.567 -1.218 -2.251; C 0.793 -1.787 -1.831; N 0.918 -1.730 -0.334; C 0.101 -2.796 0.312; C 2.336 -1.835 0.098; H -0.530 -0.934 -3.313; H -1.375 -1.960 -2.133; H 0.948 -2.821 -2.178; H 1.599 -1.158 -2.240; H 0.477 -3.786 0.010; H 0.173 -2.704 1.405; H -0.951 -2.707 0.005; H 2.755 -2.800 -0.227; H 2.923 -1.020 -0.347; H 2.392 -1.768 1.193"}}], "notes_on_the_results": {"doubts": ["ωB97M-V is 0.38 eV from CCSD(T) for e⁻ + Al(dmae) → Al⁺ + dmae + 2 e⁻, so the main value is unsure."]}, "run_times": ["search over shapes, conformers and spins, with the learned potential OrbMol-v2 (17 atoms): 40 s on 4 vCPUs (AMD EPYC).", "ωB97X-D3(BJ) relaxations of a neutral species, with its vibrations, and its single points in four functionals and with spin–orbit coupling, and its ions at that structure, its Hartree–Fock orbitals and its dipole in small fields, in PySCF, 2 runs (16 to 17 atoms): 477 to 694 s each on 8 vCPUs (AMD EPYC).", "CCSD(T) in a quadruple-zeta basis, in PySCF, 9 runs (16 to 17 atoms): 295 to 2,222 s each on 16 vCPUs (AMD EPYC, Intel Xeon).", "search over the ions' shapes, conformers and spins, with the learned potential OrbMol-v2, 2 runs (16 to 17 atoms): 45 to 144 s each on 4 vCPUs (AMD EPYC).", "ωB97X-D3(BJ) relaxations of a cation, with its vibrations, and its single points in four functionals and with spin–orbit coupling, in PySCF, 2 runs (16 to 17 atoms): 469 to 506 s each on 8 vCPUs (AMD EPYC, Intel Xeon).", "ωB97X-D3(BJ) relaxations of an anion, in PySCF (17 atoms): 342 s on 8 vCPUs (AMD EPYC).", "ωB97X-D3(BJ) relaxations of a neutral species, with its vibrations, and its single points in four functionals and with spin–orbit coupling, and its ions at that structure, its Hartree–Fock orbitals and its dipole in small fields, in PySCF (1 atoms): 32 s on 4 vCPUs (AMD EPYC).", "CCSD(T) in a quadruple-zeta basis, in PySCF, 3 runs (1 atoms): 8 to 24 s each on 4 vCPUs (AMD EPYC).", "ωB97X-D3(BJ) relaxations of a cation, with its vibrations, and its single points in four functionals and with spin–orbit coupling, in PySCF (1 atoms): 9 s on 4 vCPUs (AMD EPYC).", "ωB97X-D3(BJ) relaxations of an anion, with its vibrations, and its single points in four functionals and with spin–orbit coupling, in PySCF (1 atoms): 21 s on 4 vCPUs (AMD EPYC).", "ωB97X-D3(BJ) relaxations of an anion, with its vibrations, and its single points in four functionals and with spin–orbit coupling, in PySCF (16 atoms): 386 s on 8 vCPUs (AMD EPYC).", "ωB97X-D3(BJ) relaxations of a cation, with a single point in ωB97M-V, in PySCF (16 atoms): 28 s on 4 vCPUs (AMD EPYC)."]}